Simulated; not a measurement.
{"formula": "ZrCoIrSn", "space_group": "F-43m", "property": "optical response and colour of a metal", "method": {"name": "r²SCAN", "program": "dft", "known_error": "In our tests on 21 metals, its reflectance near 633 nm missed the measured one by 4 percentage points in the median, but by 19 to 28 in copper, TiN and AuAl₂, and in an earlier test by 38 in VN."}, "notes": ["The spectrum is that of independent particles, without local fields or spin–orbit coupling. The free electrons' damping isn't calculated, but taken as 0.1 eV. The transitions between bands are smeared by 0.1 eV, and their lifetimes, which would smooth peaks and dips, are left out.", "A reflectance is a flat surface's at normal incidence, and the colour is that of its mirror reflection in daylight. They and ε are means over polarisations. The film is free-standing and has that mean ε, and the sunlight is AM1.5G. The sphere is far smaller than the wavelength, and a value for a range is a mean over photon energy. The dip is the lowest clear local minimum from 390 to 750 nm, and its place is only rough.", "These are the figures of the magnetic order that is given, and can change much with that order. The plasma energy and colour can be far off if the moments are false.", "The remaining notes are on the crystal's structure and ground state.", "r²SCAN puts the magnetic metals Cr, Fe and Co too low in energy beside many of their compounds, so one that has been made can seem unstable, most of all where that element is among its competing phases.", "r²SCAN can give a metal moments that are too large, or that the real one lacks, and can choose the wrong order."], "caution": "Some of these results are doubtful; see the notes after them.", "values": {"unscreened_plasma_energy_of_free_electrons_eV": null, "lowest_plasmon_eV": null, "interband_onset_eV": 1.18, "reflectance_percent": {"450 nm": 52, "550 nm": 51, "633 nm": 46, "650 nm": 48}, "permittivity_at_633_nm": {"ε1": 19, "ε2": 15}, "dip_in_reflectance": {"wavelength_nm": 620, "reflectance_percent": 46}, "interband_ε2": {"0.5 eV": 0.0, "0.75 eV": 0.0, "1 eV": 0.0, "1.25 eV": 2.5, "1.5 eV": 9.5, "2 eV": 14, "3 eV": 24, "5 eV": 14}, "colour_CIELAB": {"L*": 77, "a*": -5, "b*": -2, "C*": 5}, "sunlight_absorbed_by_an_opaque_piece_percent": 50, "daylight_through_a_10_nm_film_percent": 18, "absorption_of_a_small_sphere_in_water_um2_per_um3": {"400 to 700 nm": 6.3, "700 to 1350 nm": 0.82}, "mean_interband_ε2_from_800_to_2500_nm": 2.0}, "structure": {"cell": {"a": 6.435}, "sites": [["Zr", "4a", 0, 0, 0], ["Co", "4c", 0.25, 0.25, 0.25], ["Ir", "4d", 0.75, 0.75, 0.75], ["Sn", "4b", 0.5, 0.5, 0.5]], "relaxed_in": "r²SCAN", "starting_structure": "a calculated one from the Open Quantum Materials Database"}, "ground_state": {"method": "r²SCAN", "program": "dft", "energy_above_hull_meV_per_atom": 35, "magnetic_order": "ferromagnetic"}, "notes_on_the_results": {"notes": ["In this method it is a semimetal, whose few free carriers depend on how the Fermi level is smeared. Their plasma energy comes out about 0.2 eV, which is too rough to count as a value, and the plasmon gets none either.", "Up to 8 eV, the mean ε₂ of the transitions between bands has local peaks of 25 at 1.8 eV and 32 at 2.5 eV. It first reaches 1 at 1.18 eV.", "Between 0.5 and 5 eV, a small sphere of it in water absorbs with its most prominent peak at 1.91 eV, where its cross-section for each volume is 4.6 μm² per μm³ and ε is 18 + 18i. By 5 eV that cross-section has risen further, to 39. The sphere's plasmon needs ε₁ near −3.5 and a small ε₂."]}, "run_times": {"this_property": ["r²SCAN single point with independent-particle optics (4 atoms, 8×8×8 k-mesh, 67 bands, k·p interpolation between the k-points, spin-polarised): 42 s on 4 vCPUs (Intel Xeon)."]}}